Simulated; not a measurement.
{"formula": "Sc2IrAg", "space_group": "Fm-3m", "property": "plasma frequency and Fermi velocity", "method": {"name": "r²SCAN", "program": "The DFT code and BoltzTraP2 26.3.1", "known_error": "In our tests on 28 metals, its plasma frequencies missed the measured ones by 13% in the median and were mostly too high, most of all in the magnets Fe and FeSn, at 1.7 and 2.6 times the measured."}, "notes": ["BoltzTraP2 interpolated the bands from 104 irreducible k-points. The sums over the Fermi surface are at 300 K, without spin–orbit coupling. The plasma frequency is Drude's, unscreened. All electrons are taken to have one mean free path λ, which isn't calculated. Correlations that make electrons heavier are left out."], "values": {"plasma_frequency_eV": 4.62, "rms_fermi_velocity_1e5_m_per_s": 5.28, "resistivity_times_mean_free_path_1e-16_ohm_m2": 12.7}, "structure": {"cell": {"a": 6.598}, "sites": [["Sc", "8c", 0.25, 0.25, 0.25], ["Ir", "4a", 0, 0, 0], ["Ag", "4b", 0.5, 0.5, 0.5]], "relaxed_in": "r²SCAN", "starting_structure": "a calculated one from the Materials Project"}, "ground_state": {"method": "r²SCAN", "program": "dft", "energy_above_hull_meV_per_atom": 14, "magnetic_order": "none"}, "notes_on_the_results": {"notes": ["On their own k-mesh, these sums have 0.53 states per eV and atom at the Fermi level."]}, "run_times": {"this_property": ["r²SCAN single point with band energies, 3 runs (4 atoms, 9×9×9 k-mesh): from 7 s (bands at 45 k-points) to 12 s (bands at 104 k-points) on 4 vCPUs (AMD EPYC), summing to 30 s.", "BoltzTraP2, band interpolation and Boltzmann transport, 2 runs (4 atoms, 4 bands): 8 s (45 irreducible k-points) and 10 s (104 irreducible k-points) on 4 vCPUs (AMD EPYC).", "Together these used 3.2 vCPU-minutes."]}}